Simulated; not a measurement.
{"formula": "Zr7In3N2", "space_group": "Cmmm", "property": "optical response and colour of a metal", "method": {"name": "r²SCAN", "program": "dft", "known_error": "In our tests on 21 metals, its reflectance near 633 nm missed the measured one by 4 percentage points in the median, but by 19 to 28 in copper, TiN and AuAl₂, and in an earlier test by 38 in VN."}, "notes": ["The spectrum is that of independent particles, without local fields or spin–orbit coupling. The free electrons' damping isn't calculated, but taken as 0.1 eV. The transitions between bands are smeared by 0.1 eV, and their lifetimes, which would smooth peaks and dips, are left out.", "A reflectance is a flat surface's at normal incidence, and the colour is that of its mirror reflection in daylight. They and ε are means over polarisations. The film is free-standing and has that mean ε, and the sunlight is AM1.5G. The sphere is far smaller than the wavelength, and a value for a range is a mean over photon energy. The dip is the lowest clear local minimum from 390 to 750 nm, and its place is only rough.", "The lowest plasmon is taken as the first energy at which ε₁ rises through zero with an ε₂ under 2, or under 5 if that zero is sharp. The strongest peak of energy loss can lie far higher. Over 8 eV ε₁ often grazes zero, so the plasmon can be many eV wide, and another zero could have counted. Its energy hasn't been tested against measurement."], "structure": {"cell": {"a": 4.428, "b": 23.437, "c": 4.411}, "sites": [["Zr", "2a", 0, 0, 0], ["Zr", "4i", 0, 0.1994, 0], ["Zr", "4i", 0, 0.3997, 0], ["Zr", "4j", 0, 0.0987, 0.5], ["In", "2c", 0.5, 0, 0.5], ["In", "4j", 0, 0.3026, 0.5], ["N", "4i", 0, 0.1, 0]], "relaxed_in": "r²SCAN", "starting_structure": "a calculated one from the Alexandria database"}, "values": {"unscreened_plasma_energy_of_free_electrons_eV": 2.02, "least_unscreened_plasma_energy_over_polarisations_eV": 1.74, "polarisation_of_plasmon_and_onset": "along c", "lowest_plasmon_eV": 15.08, "interband_onset_eV": null, "reflectance_percent": {"450 nm": 56, "550 nm": 52, "633 nm": 50, "650 nm": 50}, "permittivity_at_633_nm": {"ε1": 8.2, "ε2": 21}, "dip_in_reflectance": {"wavelength_nm": 720, "reflectance_percent": 49}, "interband_ε2": {"0.5 eV": 51, "0.75 eV": 43, "1 eV": 30, "1.25 eV": 25, "1.5 eV": 21, "2 eV": 21, "3 eV": 16, "5 eV": 8.3}, "colour_CIELAB": {"L*": 77, "a*": 1, "b*": -4, "C*": 4}, "sunlight_absorbed_by_an_opaque_piece_percent": 46, "daylight_through_a_10_nm_film_percent": 20, "width_of_hyperbolic_range_eV": 0.0, "absorption_of_a_small_sphere_in_water_um2_per_um3": {"400 to 700 nm": 12, "700 to 1350 nm": 5.1}, "mean_interband_ε2_from_800_to_2500_nm": 33}, "ground_state": {"method": "r²SCAN", "program": "dft", "energy_above_hull_meV_per_atom": 72, "magnetic_order": "none"}, "notes_on_the_results": {"notes": ["The DFT code found the electrons' ground state again for the spectrum, with its own PAW datasets, at the structure that an earlier build had relaxed. The spectrum's ε₁ includes, at each photon energy, the part from the empty bands above those that are summed, and from the atoms' cores where their datasets allow that.", "The free electrons' plasma energy is 2.02 eV (1.7 along a, 1.9 along b and 2.3 along c). The plasmon is given for light polarised along c, where the crystal conducts best. That polarisation's ε₁ first rises through zero at 0.34 eV, but with an ε₂ of 69 that is too damped to count as a plasmon. The lowest zero that is sharp, or has little loss, is the plasmon at 15.08 eV.", "For light polarised along c, the ε₂ of the transitions between bands is already over 1 at 0.3 eV, the lowest energy that is looked at, so no onset is given. A clear window, in which it stays under 1 just above the plasmon, is looked for only where the plasmon lies under 5 eV.", "At 633 nm, depending on the polarisation, it reflects 49% along a, 48% along b and 54% along c, a contrast of 6 points.", "The absorption of a small sphere of it in water has no strong, clear peak between 0.5 and 5 eV, but rises to 54 μm² per μm³ by 5 eV. The sphere's plasmon needs ε₁ near −3.5 and a small ε₂.", "From 4.65 eV to 5.70 eV, ε₁ is negative for one polarisation and positive for another, and that is the widest of several such stretches. But to count as hyperbolic it has to be larger in size than ε₂ in both, and no such range is 0.05 eV wide. Within that stretch it comes nearest at 5.44 eV, where ε is −1.1 + 8.3i along a, 1.4 + 8.8i along b and 0.70 + 9.7i along c.", "ε₁ only grazes zero at the plasmon of 15.08 eV, so a small change in ε₁ would remove that crossing. At energies just above the plasmon it stays under 0.03, and it turns negative again at 15.37 eV. Its widest positive stretch after that is from 16.28 eV to the spectrum's end, at 24.00 eV."]}, "run_times": {"this_property": ["r²SCAN single point with independent-particle optics (12 atoms, 256 k-points, 103 empty bands, k·p interpolation between 128 of the k-points): 2.6 min on 16 vCPUs (Intel Xeon)."]}}